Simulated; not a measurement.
{"step": "Al(Me-amd)(C2H5)2* → Al(Me-amd)(C2H5)* + C2H5*", "abbreviations": {"Me-amd": "N,N'-dimethylacetamidinate, C4H9N2"}, "face": "θ-CuAl₂(101)", "about": "Part of a network of reactions for the thermal atomic layer deposition of CuAl2 on itself. The slab was cut from the crystal at rev-vdW-DF2's lattice (a = 6.044, c = 4.870 Å), and is 6.3 Å thick, with its lowest 42% of atoms held and Al and Cu outermost. In rev-vdW-DF2 its surface energy is 20% above that of the lowest face that was tried, (001), at chemical potentials midway between those of the film's equilibria with its two neighbouring solids. In rev-vdW-DF2's tests of this slab with Cl, CO and an adatom, a finer k-mesh than the energies' moved an energy of adsorption by up to 0.03 eV (2.5%), a wider cell (where the site was the same) by 0.01 eV (1.1%), and more held layers by 0.11 eV (10.4%), where the percentages are of those energies' mean size. By rev-vdW-DF2's static energies this ending would take up more Al even at the film's Al-poor limit, so a lone fragment here binds to a face that would probably be partly covered. The film is taken to be this form of the crystal, though it may grow in another, or be amorphous.", "method": "Plane-wave PAW DFT in our DFT code. rev-vdW-DF2 made the structures and vibrations, from starts that learned potentials proposed, and r²SCAN+rVV10, optB88-vdW and RPBE are single points on those structures. optB88-vdW is close kin to rev-vdW-DF2, so their agreement shows little, and RPBE has no dispersion, so it binds large fragments too weakly. A star marks what is adsorbed. Each fragment is alone in its cell on a clean face, where a film that grows is crowded and rough. Energies are electronic, with no zero-point energy unless they say so. The slab is Al64Cu32, with its lowest 40 atoms held, in a cell of 1.88 nm² by 25 Å, with a dipole correction. Its k-mesh is 2×2 shifted for structures and 2×2 shifted for energies, which are extrapolated from a Gaussian smearing of 0.2 eV. Each energy had a search for lower electronic states. rev-vdW-DF2's also tested for a magnet, and the other methods have spin only where it found one. Wavenumbers are with the slab held still, so by the reduced mass the stretch of a bond to one of its atoms is too low, by up to about half where that atom is much the lighter. Reactants and products are each at their lowest found, and apart, from runs that aren't among those timed here. Free molecules and solids were relaxed in rev-vdW-DF2 too, in cells and meshes of their own, and each method has one cutoff for them and the slab. Atoms count as bonded within 1.22 times the sum of their covalent radii plus 0.1 Å, and hollows of different stacking aren't told apart.", "search": "The learned potential PET-MAD began 18 scans and 40 guesses with the bonds half made, and refined the lowest, which it also tried at 24 other places. Another learned potential climbed from 32 copies of the lowest tops. DFT tried 2 of the lowest paths, and a lower one may exist. Moves between sites and conformers are taken to be faster than the step. One calculator jumped between all these structures, which is the likely cause of any warning on its trajectory's energy.", "known_errors": ["Against 15 barriers of small molecules on Ru, Rh, Ir and NiAl, derived from measurements (three are those of functionals that match molecular beams, one of them RPBE), the mean absolute error was 0.41 eV (46% of the mean size) in rev-vdW-DF2, 0.50 (55%) in r²SCAN+rVV10, 0.35 (39%) in optB88-vdW and 0.16 (18%) in RPBE. On average rev-vdW-DF2 put the 7 from the gas 0.56 eV (77%) too low, the 5 splittings on the surface 0.29 eV (31%) too low and the 3 recombinations 0.28 eV (22%) too high. In rev-vdW-DF2, 29 differences between them of over 0.2 eV (0.87 on average) were 58% off, and 86% had the right sign. So rev-vdW-DF2 missed our pass mark (0.2 eV and 25%, with differences under 50% off and 85% right in sign). RPBE met it. Trends between faces are barely tested. No measured case had a halogen, a precursor or a large ligand, or was on Mo or a silicide.", "In all 26 whole reactions that were checked against tabulated enthalpies (of metal halides, carbonyls and RuO₄), all four methods put the way from the gaseous precursor to the film too far uphill, by a mean 1.6 to 1.9 eV a molecule (47% to 57% of the mean size). Their spread doesn't show this error, and how it's shared among the steps is unknown.", "A random 162 steps were searched again on PET-MAD alone, about three times as hard and from another seed. In rev-vdW-DF2 its top was over 0.1 eV lower (about 14% of a typical barrier) in 24, and that much higher in 11. Only 10 of the lower ones were converged saddles that lead to the products, and those were at most 0.5 eV lower.", "As a test of the program alone, VASP made r²SCAN+rVV10 single points on the same structures for 1099 steps of smaller fragments without spin. Its barriers differed from our DFT code's by a mean 0.004 eV (0.6% of their mean size), and by at most 0.03."], "outcome": "The top is a saddle that was converged on DFT's forces, with a negative curvature along its mode. DFT relaxations from its two sides gave the structures before and after it. Those could stop at 0.05 eV/Å, so either may be a shelf and no true minimum.", "top_above_the_reactants_eV": {"rev-vdW-DF2": 0.3, "r²SCAN+rVV10": 0.19, "optB88-vdW": 0.33, "RPBE": 0.29, "range": "0.14 eV, 50% of their mean size (0.14 eV without RPBE)"}, "top_above_the_free_molecule_eV": {"rev-vdW-DF2": -1.17, "r²SCAN+rVV10": -1.51, "optB88-vdW": -1.25, "RPBE": 0.48, "range": "1.99 eV, 180% of their mean size (0.34 eV without RPBE)", "signs": "differ, but only by RPBE's"}, "reaction_energy_eV": {"rev-vdW-DF2": -0.23, "r²SCAN+rVV10": -0.44, "optB88-vdW": -0.16, "RPBE": -0.35, "range": "0.28 eV, 95% of their mean size (0.28 eV without RPBE)", "signs": "agree"}, "rates": {"about": "By transition-state theory, at kT/h over the highest in free energy of the top and the two sides, with no tunnelling, diffusion or count of equivalent paths. Where two fragments meet, a constant is per site, and is to be multiplied by both coverages. The adsorbate's atoms vibrate harmonically on a rigid slab, with imaginary modes and those under 50 cm⁻¹ raised to that, which understates the entropy of what is loosely bound.", "°C": [200, 300, 400], "forward": {"rev-vdW-DF2_zero_point_change_to_the_top_eV": -0.01, "rev-vdW-DF2_prefactor_over_the_top_at_300_°C_per_s": "2.4e+12", "log10_rate_constant_per_s": {"rev-vdW-DF2": [9.3, 9.8, 10.2], "r²SCAN+rVV10": [10.4, 10.8, 11.0], "optB88-vdW": [8.9, 9.5, 10.0], "RPBE": [9.3, 9.9, 10.3], "range": [1.5, 1.3, 1.0], "range_without_RPBE": [1.5, 1.3, 1.0]}}, "backward": {"rev-vdW-DF2_zero_point_change_to_the_top_eV": 0.02, "rev-vdW-DF2_prefactor_over_the_top_at_300_°C_per_s": "2.7e+11", "log10_rate_constant_per_s": {"rev-vdW-DF2": [5.7, 6.6, 7.3], "r²SCAN+rVV10": [4.6, 5.7, 6.6], "optB88-vdW": [6.0, 6.9, 7.6], "RPBE": [4.4, 5.6, 6.5], "range": [1.6, 1.3, 1.1], "range_without_RPBE": [1.4, 1.2, 1.0]}}, "from_the_gas": {"about": "Of an ideal gas that is trapped at every collision, and then either leaves or takes this step, on 15 sites a nm².", "collisions_per_site_and_s_at_10_Pa": [6200.0, 5600.0, 5200.0], "log10_chance_per_collision": {"rev-vdW-DF2": [0.0, 0.0, -0.1], "r²SCAN+rVV10": [0.0, 0.0, 0.0], "optB88-vdW": [0.0, 0.0, 0.0], "RPBE": [-13.3, -12.3, -11.5], "range": [13.3, 12.3, 11.5], "range_without_RPBE": [0.0, 0.0, 0.1]}}}, "in_rev-vdW-DF2": {"apart": {"Al(Me-amd)(C2H5)2*": "Al to 1 Cu; N to 1 Al", "Al(Me-amd)(C2H5)*": "Al to 1 Al and 1 Cu; N to 1 Al", "C2H5*": "C to 1 Al"}, "along_the_path": {"before": {"eV_against_the_top_on_the_structures_mesh": 0.0, "parting_Al1–C2_Å": 2.21, "bonded": "Al to 1 Al and 1 Cu; C to 1 Al; N to 1 Al"}, "top": {"eV_against_the_top_on_the_structures_mesh": 0.0, "parting_Al1–C2_Å": 2.42, "bonded": "Al to 2 Al and 1 Cu; C to 1 Al; N to 1 Al"}, "after": {"eV_against_the_top_on_the_structures_mesh": -0.18, "parting_Al1–C2_Å": 3.2, "bonded": "Al to 2 Al and 1 Cu; C to 1 Al; N to 1 Al"}}, "at_the_top": {"bonds_to_the_slab_Å": {"Al1–Cu(s)": [2.36], "Al1–Al(s)": [2.85, 3.1], "C2–Al(s)": [2.14], "N26–Al(s)": [1.96]}, "own_bonds_Å": {"Al1–C2": 2.42, "C2–C5": 1.54, "Al1–C9": 1.98, "C9–C12": 1.54, "Al1–N20": 1.95, "C16–N20": 1.46, "N20–C21": 1.32, "C21–C22": 1.5, "C21–N26": 1.37, "N26–C27": 1.47}, "bader_charge_e": -0.29, "bader_charges_e": {"Al1": 2.11, "C2": -0.74, "C5": 0.03, "C9": -0.64, "C12": 0.03, "C16": 0.32, "N20": -1.36, "C21": 0.99, "C22": 0.0, "N26": -1.38, "C27": 0.3}, "work_function_eV": {"clean": 4.58, "with_it": 3.73}, "d_band_centre_of_the_bonded_atoms_when_clean_eV": -3.3, "largest_move_of_a_slab_atom_Å": 0.3, "wavenumbers_cm-1": "45i 40 43 52 72 75 84 95 103 113 125 151 160 171 173 182 202 221 223 246 261 275 309 338 346 372 419 505 536 558 580 618 641 814 877 904 932 946 954 972 977 991 1028 1084 1090 1109 1133 1150 1167 1169 1203 1212 1332 1346 1357 1358 1382 1392 1393 1407 1415 1432 1437 1438 1439 1443 1444 1446 1448 1455 1521 2831 2898 2905 2909 2916 2917 2918 2919 2948 2965 2969 2971 2978 2982 2990 2995 2999 3024 3070", "structure_Å": "Al1 0.00 0.00 1.83; C2 -0.73 2.24 2.37; H3 -1.76 2.64 2.38; H4 -0.81 1.43 3.13; C5 0.26 3.28 2.92; H6 0.17 4.22 2.36; H7 1.30 2.94 2.83; H8 0.07 3.50 3.98; C9 1.62 0.00 2.97; H10 2.23 0.89 2.75; H11 2.24 -0.86 2.65; C12 1.33 -0.09 4.48; H13 2.25 -0.13 5.08; H14 0.75 -1.00 4.73; H15 0.75 0.77 4.84; C16 -2.71 -0.58 3.19; H17 -3.54 -1.22 2.85; H18 -2.71 -0.55 4.29; H19 -2.91 0.44 2.82; N20 -1.42 -1.03 2.66; C21 -1.10 -2.31 2.71; C22 -1.91 -3.31 3.48; H23 -2.87 -3.46 2.95; H24 -2.15 -2.95 4.49; H25 -1.41 -4.28 3.54; N26 -0.01 -2.68 1.96; C27 0.86 -3.73 2.52; H28 1.83 -3.69 2.00; H29 0.46 -4.75 2.40; H30 1.05 -3.54 3.59; Cu(s) -0.51 -0.16 -0.47; Al(s) -0.71 2.25 0.23; Al(s) -0.11 -2.50 0.01"}}, "notes": ["Whatever has over nine atoms other than H is in a wider cell than the rest. Each energy is taken against its own cell's clean slab.", "In RPBE the reactant lies above the free molecule at this structure, so that method's rates here mean little.", "No barrier was sought between the gas and its adsorbed state."], "run_times": ["a search for a fragment's poses with the learned potential PET-MAD (126 atoms): 1,070 s on 16 vCPUs (AMD EPYC).", "a search for a step's saddles with the learned potential PET-MAD (126 atoms): 1,724 s on 16 vCPUs (Intel Xeon).", "rev-vdW-DF2 search for a saddle and its ends in our DFT code, with the learned potential PET-MAD choosing the steps (126 atoms): 569 s on 16 vCPUs (AMD EPYC).", "rev-vdW-DF2 relaxation of a slab in our DFT code (96 atoms): 142 s on 16 vCPUs (Intel Xeon).", "rev-vdW-DF2 single point on a slab in our DFT code, with a search for lower electronic states, 3 runs (96 to 126 atoms): 40 to 200 s each on 16 vCPUs (AMD EPYC, Intel Xeon).", "r²SCAN+rVV10 single point on a slab in our DFT code, with a search for lower electronic states, 2 runs (96 to 126 atoms): 136 to 156 s each on 16 vCPUs (AMD EPYC, Intel Xeon).", "optB88-vdW single point on a slab in our DFT code, with a search for lower electronic states, 2 runs (96 to 126 atoms): 31 to 106 s each on 16 vCPUs (AMD EPYC, Intel Xeon).", "RPBE single point on a slab in our DFT code, with a search for lower electronic states, 2 runs (96 to 126 atoms): 27 to 34 s each on 16 vCPUs (AMD EPYC).", "searches for saddles and their ends with a learned potential, and not DFT (126 atoms): 32 s on one shared H100.", "rev-vdW-DF2 force constants of an adsorbate by finite differences in our DFT code, 5 runs (126 atoms): 843 to 1,568 s each on 16 vCPUs (AMD EPYC, Intel Xeon)."]}